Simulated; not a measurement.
{"formula": "BaMnIrO6", "space_group": "P312", "property": "lattice thermal conductivity", "of": {"temperature_K": 300}, "method": {"name": "the phonons' Boltzmann equation with three-phonon, four-phonon and isotope scattering but none by spins, and wave-like tunnelling between branches, on forces from r²SCAN+U", "program": "The DFT code, phono3py 4.13 and FourPhonon 1.3, with our own scripts for the force constants", "known_error": "In our test of r²SCAN near 300 K on 44 crystals that are bonded in three dimensions, it lay typically 13% above single crystals' measured values and 50% above polycrystals', and one in ten was off by a factor of 2. None of those was a metal or a magnet, or held hydrogen."}, "notes": ["The crystal is taken as perfectly ordered, and any mixing of its elements on one kind of site, as in a solid solution, would usually lower the conductivity, and greatly if their masses differ widely.", "The conductivity is a mean over directions, for the perfect lattice as it is at 0 K, whether or not that survives to this temperature.", "The force constants were fitted to the forces in 76 randomly displaced supercells, with Born charges found by perturbation theory with PBEsol+U, on the crystal as relaxed in that, with a U of 2.5 eV on Ir and 3.9 eV on Mn.", "The forces are those of the antiferromagnetic state that was calculated, at 0 K. Heat that the spins carry is left out, and so is their scattering of phonons. That scattering would lower the lattice's part, above all where the spins are disordered. In our test at 300 K, MnF₂, MnO and MnTe, and NiO and Fe₂O₃ with a U, came out at 0.7 to 1.4 times their measured conductivities, but Cr₂O₃ at 3.4 times.", "The strongest bonds set the cubic forces' share, which says little of a loosely held atom.", "The carriers' medians are weighted by the heat that each mode carries, and that of the free path needn't be the product of the other two. These medians follow whichever modes still carry the heat, so more scattering can raise them.", "Branches are counted from the lowest at each wavevector.", "The phonons' mesh has 1,089 wavevectors, and a listed mode's share of the heat is that of all its equivalent wavevectors together. The modes nearest Γ also stand for the longer waves that the mesh misses, so their shares, and those of the lowest frequencies, depend on the mesh.", "Tunnelling between branches is in the conductivity, and is left out of the shares of the heat and of the medians.", "The heat capacity and the diffusivity too are the vibrations' alone.", "Wavevectors q are in the reciprocal axes of the conventional cell.", "The values leave out spin–orbit coupling.", "The remaining notes are on the crystal's structure and ground state.", "The magnetic orders were compared without spin–orbit coupling, which is strong on Ir, and can change which is lowest.", "r²SCAN+U can choose the wrong magnetic order, or give one to a crystal that really has none."], "caution": "The crystal's structure or ground state is in some doubt; see the notes after the results.", "values": {"conductivity_W_per_m_K": 5.4, "conductivity_by_axis_W_per_m_K": {"a": 6.4, "b": 6.4, "c": 3.4}, "isotopically_pure_conductivity_W_per_m_K": 5.5, "conductivity_in_100_nm_grains_W_per_m_K": 4.1, "conductivity_by_axis_within_one_100_nm_grain_W_per_m_K": {"a": 4.9, "b": 4.9, "c": 2.5}, "frequency_below_which_heat_is_carried_in_100_nm_grains_cm-1": {"50%": 68, "90%": 225}, "percent_of_heat_by_the_lowest_three_branches_in_100_nm_grains": 64, "lattice_thermal_diffusivity_mm2_per_s": 2.5, "isochoric_heat_capacity_MJ_per_m3_K": 2.16, "heat_carriers": {"median_free_path_nm": 23, "median_speed_km_per_s": 2.2, "median_lifetime_ps": 10, "percent_of_heat_capacity_that_carries_half_the_heat": 2.8}, "frequency_below_which_heat_is_carried_cm-1": {"50%": 60, "90%": 170}, "percent_of_heat_by_frequency_cm-1": {"0 to 50": 36, "50 to 100": 41, "100 to 150": 10, "150 to 200": 4, "200 to 250": 2, "250 to 300": 3, "over 300": 4}, "percent_of_heat_by_branch": {"1": 22, "2": 24, "3": 25, "4": 5, "5": 3, "6": 9, "7 to 27": 12}, "modes_that_carry_the_most_heat": [{"branch": 3, "at": "q = (1/11, 0, 0)", "equivalent_wavevectors": 6, "frequency_cm-1": 38, "speed_km_per_s": 5.4, "lifetime_ps": 42, "percent_of_heat": 7.2}, {"branch": 3, "at": "q = (1/11, 0, 1/9)", "equivalent_wavevectors": 12, "frequency_cm-1": 46, "speed_km_per_s": 4.9, "lifetime_ps": 16, "percent_of_heat": 3.8}, {"branch": 2, "at": "q = (1/11, 0, 1/9)", "equivalent_wavevectors": 12, "frequency_cm-1": 25, "speed_km_per_s": 2.6, "lifetime_ps": 42, "percent_of_heat": 2.9}, {"branch": 3, "at": "q = (0, 0, 1/9)", "equivalent_wavevectors": 2, "frequency_cm-1": 28, "speed_km_per_s": 4.2, "lifetime_ps": 55, "percent_of_heat": 2.0}, {"branch": 1, "at": "q = (1/11, 0, 1/9)", "equivalent_wavevectors": 12, "frequency_cm-1": 23, "speed_km_per_s": 2.8, "lifetime_ps": 22, "percent_of_heat": 1.8}, {"branch": 3, "at": "q = (1/11, 1/11, 0)", "equivalent_wavevectors": 6, "frequency_cm-1": 63, "speed_km_per_s": 4.4, "lifetime_ps": 16, "percent_of_heat": 1.4}, {"branch": 2, "at": "q = (1/11, 1/11, 0)", "equivalent_wavevectors": 6, "frequency_cm-1": 33, "speed_km_per_s": 2.8, "lifetime_ps": 36, "percent_of_heat": 1.3}, {"branch": 2, "at": "q = (1/11, 0, 0)", "equivalent_wavevectors": 6, "frequency_cm-1": 21, "speed_km_per_s": 3.1, "lifetime_ps": 20, "percent_of_heat": 1.1}], "heat_capacity_weighted_anharmonic_linewidth_percent_of_frequency": 1.0, "cubic_forces_at_classical_thermal_displacements_percent_of_harmonic": 15, "four_phonon_percent_of_heat_carrying_phonons_scattering": 8, "tunnelling_percent_of_conductivity": 3}, "structure": {"cell": {"a": 5.111, "c": 5.752}, "sites": [["Ba", "1a", 0, 0, 0], ["Mn", "1d", "1/3", "2/3", 0.5], ["Ir", "1f", "2/3", "1/3", 0.5], ["O", "6l", 0.0043, 0.384, 0.6838]], "relaxed_in": "r²SCAN+U (U = 1.7 eV on Mn)", "starting_structure": "a calculated one from the Alexandria database"}, "ground_state": {"method": "r²SCAN+U", "program": "dft", "energy_above_hull_meV_per_atom": 0, "magnetic_order": "antiferromagnetic"}, "notes_on_the_results": {"notes": ["The conductivity would be 9% higher without four-phonon scattering, and 1% lower in the relaxation-time approximation.", "Our own correction for the longest sound waves, which phono3py's mesh samples poorly, gives 8% of the conductivity.", "The grains' walls are taken to scatter every phonon. The conductivity in grains includes 0.15 W/(m K) of tunnelling, which was calculated again with the walls' scattering added to the modes' widths. The values by axis within one grain include tunnelling.", "By the fitted force constants, the lowest optical mode at Γ is 89 cm⁻¹, moving the atoms mostly perpendicular to c, with 71% of its kinetic energy on Ba and 16% on Ir; and the lowest mode of the waves that double the cell, at L, is 41 cm⁻¹, moving the atoms mostly perpendicular to c, with 41% of its kinetic energy on Ba, 29% on Ir and 22% on O. A mode can be low because its atoms are heavy, so these shares needn't show which atom is held most loosely.", "A separate calculation of its harmonic spectrum, by frozen waves, found no imaginary mode at its own wavevectors.", "The remaining notes are on the crystal's structure and ground state.", "The crystal has moments on Ir, which has no U, and in our tests on such compounds the gap in r²SCAN+U was typically a third of HSE06's."]}, "run_times": {"this_property": ["Drawing of randomly displaced supercells: 2 s on 4 vCPUs (AMD EPYC).", "r²SCAN+U single point, 82 runs (spin-polarised): from 16 s (54 atoms, 2×2×2 k-mesh) to 67 s (90 atoms, 12 k-points) on 16 vCPUs (AMD EPYC), summing to 53 min.", "PBEsol+U single point, 12 runs (18 atoms, spin-polarised): from 9 s (32 k-points, light settings) to 38 s (48 k-points) on 4 vCPUs (AMD EPYC), summing to 3.7 min.", "PBEsol+U single point (18 atoms, 256 k-points, spin-polarised): 14 s on 16 vCPUs (AMD EPYC).", "PBEsol+U search for the lowest filling of the orbitals, 2 runs (18 atoms, 12 k-points, spin-polarised, light settings): 7 to 10 s each on 4 vCPUs (AMD EPYC).", "PBEsol+U relaxation (18 atoms, 75 k-points, spin-polarised, 5 steps): 12 s on 16 vCPUs (AMD EPYC).", "PBEsol+U single point with band energies, 3 runs (18 atoms, 256 k-points, spin-polarised): from 14 s (bands at 16 k-points) to 28 s (bands at 87 k-points) on 16 vCPUs (AMD EPYC), summing to 63 s.", "PBEsol+U DFPT permittivity and Born charges with their ground state (18 atoms, 256 k-points, further k-points of its own for the field's response, spin-polarised): 39 s on 16 vCPUs (AMD EPYC).", "phono3py and FourPhonon, phonon Boltzmann transport with three-phonon scattering and randomly sampled four-phonon processes, after a fit of force constants to given forces (9 atoms, 1,089 three-phonon q-points): 4.0 min on 16 vCPUs (AMD EPYC).", "Together these used 16 vCPU-hours."]}}